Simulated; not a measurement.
{"formula": "HfNiP", "space_group": "P-6m2", "property": "relaxed structure and formation energy", "method": {"name": "r²SCAN", "program": "dft", "known_error": "On compounds other than oxides and halides in our tests, it missed measured formation enthalpies by 0.06 eV per atom and volumes by 1.6% on average. Its competing phases and elements may have used any of our builds. Put on one zero, their energies agreed within 0.13 meV per atom in nine of ten, but about one magnetic run in fifty ended in another state."}, "notes": ["A learned potential took the relaxation's first steps, and DFT finished it. No distortion of lower symmetry was looked for, except any that an order of spins or orbitals brings, so the crystal may be unstable against one.", "The values with spin–orbit coupling rest on a further run, with no atom moved. All the others leave it out.", "The hull is built from a list of measured and predicted phases of these elements, in the same method. Most of those were relaxed by a learned potential and then loosely by DFT, which in a few left the potential's cell as it was.", "In our tests the cohesive energies of 22 transition metals missed by 0.4 eV per atom on average, and a compound carries its elements' errors in proportion.", "The states at the Fermi level are averaged over about 0.1 eV.", "The formation energy is relative to hcp Hf, ferromagnetic fcc Ni and black P (measured enthalpies usually start from red P or else from white P, which lies higher)."], "structure": {"cell": {"a": 3.723, "c": 3.583}, "sites": [["Hf", "1a", 0, 0, 0], ["Ni", "1d", "1/3", "2/3", 0.5], ["P", "1f", "2/3", "1/3", 0.5]], "relaxed_in": "r²SCAN", "before_relaxation": {"source": "a calculated one from the Alexandria database", "space_group": "P-6m2", "cell": {"a": 3.758, "c": 3.564}, "sites": [["Hf", "1a", 0, 0, 0], ["Ni", "1d", "1/3", "2/3", 0.5], ["P", "1f", "2/3", "1/3", 0.5]]}}, "values": {"formation_energy_eV_per_atom": -1.16, "energy_above_hull_meV_per_atom": 0, "cohesive_energy_eV_per_atom": 5.96, "band_gap_eV": 0.0, "states_at_fermi_level_per_eV_per_atom": 0.54, "unenhanced_sommerfeld_coefficient_mJ_per_K2_per_mol_of_atoms": 1.28, "density_g_per_cm3": 10.36, "volume_Å3_per_atom": 14.33, "magnetic_order": "none", "formation_energy_with_spin_orbit_eV_per_atom": -1.157, "band_gap_with_spin_orbit_eV": 0.0, "states_at_fermi_level_with_spin_orbit_per_eV_per_atom": 0.55, "dimensions_of_bonding": 3, "is_polar": false, "nearest_neighbours_Å": {"Ni–P": 2.15, "Hf–Ni": 2.8}, "neighbours": {"Hf": "6 Ni at 2.80 Å, 6 P at 2.80 Å and 2 Hf at 3.58 Å [HfP₆ trigonal prism]", "Ni": "3 P at 2.15 Å and 6 Hf at 2.80 Å [NiP₃ trigonal plane]", "P": "3 Ni at 2.15 Å and 6 Hf at 2.80 Å"}, "shortest_distances_of_other_pairs_Å": {"Ni–Ni": 3.58}, "lowest_mixture_of_other_formulas": [{"formula": "Hf2NiP2", "space_group": "P6_3/mmc", "share_of_atoms": 0.625, "formation_energy_eV_per_atom": -1.292, "structure_is_by_analogy": true}, {"formula": "Hf3Ni7P4", "space_group": "C2/m", "share_of_atoms": 0.292, "formation_energy_eV_per_atom": -0.933, "structure_is_from": "Alexandria"}, {"formula": "HfNi3", "space_group": "R-3m", "share_of_atoms": 0.083, "formation_energy_eV_per_atom": -0.498, "structure_is_from": "the Materials Project"}], "energy_above_that_mixture_meV_per_atom": -39}, "notes_on_the_results": {"notes": ["Through its 6 P, Hf shares faces with 2 Hf, edges with 6 Hf and 6 Ni, and corners with 12 Hf (Hf–P–Hf 135°) and 6 Ni. Through its 3 P, Ni shares edges with 6 Hf, and corners with 6 Hf and 6 Ni (Ni–P–Ni 120°).", "Another structure of this formula, one from the Materials Project in space group Pnma, lies 47 meV per atom above the crystal.", "The relaxed crystal is itself among the listed phases, one from Alexandria.", "No lower state came from starting with parallel or opposed spins."]}, "run_times": {"relaxation_and_ground_state": ["The learned potential PET-OMat, first guess at the structure, which DFT may not use (3 atoms): 8 s on 4 vCPUs (Intel Xeon).", "r²SCAN single point, 8 runs: from 4 s (3 atoms, 10×10×10 k-mesh, light settings) to 15 s (6 atoms, 500 k-points, spin-polarised, light settings) on 4 vCPUs (AMD EPYC), summing to 65 s.", "r²SCAN relaxation (3 atoms, 1,100 k-points, 6 steps): 11 s on 4 vCPUs (AMD EPYC).", "r²SCAN relaxation (3 atoms, 6,156 k-points, 5 steps): 13 s on 16 vCPUs (AMD EPYC).", "r²SCAN single point with band energies (3 atoms, 11×11×11 k-mesh, bands at 360 k-points): 7 s on 4 vCPUs (AMD EPYC).", "r²SCAN single point with density of states (3 atoms, 16×16×16 k-mesh): 11 s on 4 vCPUs (AMD EPYC).", "r²SCAN+SOC single point with density of states (3 atoms, 16×16×16 k-mesh): 18 s on 16 vCPUs (AMD EPYC).", "Together these used 15 vCPU-minutes."]}}